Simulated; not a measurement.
{"formula": "Cu2GaF6", "space_group": "Pnnm", "property": "infrared spectrum", "method": {"name": "PBEsol+U (U = 7 eV on Cu), from the harmonic vibrations at Γ and the Born charges", "program": "dft", "known_error": "In our tests of r²SCAN on 200 measured infrared and Raman lines of 41 crystals, half of the frequencies were within 1.6% and nine in ten within 7%, soft ones worst, but no intensity was compared with a measurement; none of those tests was on a magnet or was in PBEsol+U."}, "notes": ["By symmetry, the optical modes are 6Ag + 6B1g + 6B2g + 6B3g, seen in Raman spectra alone; 5B1u + 8B2u + 8B3u, seen in infrared spectra alone; and 6Au, seen in neither.", "Only a few kinds of bond are examined in naming a mode's motion, so it may also stretch others.", "The lines are at their harmonic, transverse frequencies, and a negative one is imaginary. Stability away from Γ wasn't calculated. Intensities are areas, averaged over directions and for a mole of the formula as it's written. A relative one has the largest as 100, and is null where symmetry forbids the line. Brackets give the direction of the field that is absorbed. Only the main shares of the kinetic energy are given.", "The remaining notes are on the crystal's structure and ground state.", "r²SCAN can choose the wrong magnetic order, or give one to a crystal that really has none."], "caution": "Some of these results are doubtful; see the notes after them.", "values": {"infrared_active_lines": 21, "strongest_line_cm-1": null}, "structure": {"cell": {"a": 4.852, "b": 5.465, "c": 8.558}, "sites": [["Cu", "4e", 0, 0, 0.1898], ["Ga", "2c", 0, 0.5, 0], ["F", "4g", 0.1745, 0.1847, 0], ["F", "8h", 0.2326, 0.6299, 0.1565]], "relaxed_in": "r²SCAN", "starting_structure": "a calculated one from the Alexandria database"}, "ground_state": {"method": "r²SCAN", "program": "dft", "energy_above_hull_meV_per_atom": 73, "magnetic_order": "ferromagnetic", "kind_of_order_is_decided_in_this_method": false}, "notes_on_the_results": {"notes": ["In r²SCAN the gap is under 0.3 eV, so the crystal was relaxed again in PBEsol+U, with a U of 7 eV on Cu. These results are for that crystal, and the structure that is given is the one from which it began. The new cell is 0.4% larger, and its gap on the k-mesh is 0.08 eV. In PBEsol+U the gap is only 0.08 eV, under our limit of 0.1 eV, below which the response to a field may not be converged. So the spectrum's numbers are only as calculated, and the instability is unsure too. None but the number of lines counts as a value.", "The mode at 423i cm⁻¹ would give the strongest line if its frequency were real.", "The Born charges, as means over directions and each element's atoms, are 1.34 for Cu, 4.50 for Ga and −1.20 for F. A line's dipole needn't follow from the mean Born charges, since their principal values run from 0.25 to 1.97 for Cu, from 3.02 to 6.78 for Ga and from −6.79 to 5.94 for F.", "An imaginary frequency means that in PBEsol+U the crystal would distort along that vibration. Moving the atoms along the vibration at 423i cm⁻¹ would lower the space group to Pnn2.", "The remaining notes are on the crystal's structure and ground state.", "The magnetic order is undecided, since the lowest states are too close to rank with confidence.", "Without a U, the gap in r²SCAN of a compound with moments on an open d shell can be several times too narrow."]}, "run_times": {"this_property": ["PBEsol+U single point, 4 runs (18 atoms, spin-polarised): from 7 s to 23 s (both of those: 48 k-points) on 4 vCPUs, summing to 61 s.", "PBEsol+U single point (18 atoms, 392 k-points, spin-polarised): 26 s on 16 vCPUs (Intel Xeon).", "PBEsol+U search for the lowest filling of the orbitals, 2 runs (18 atoms, 18 k-points, spin-polarised, light settings): 6 s to 4.6 min each on 4 vCPUs.", "PBEsol+U relaxation (18 atoms, 180 k-points, spin-polarised, 6 steps): 33 s on 16 vCPUs (Intel Xeon).", "PBEsol+U single point with band energies, 3 runs (18 atoms, 392 k-points, spin-polarised): from 21 s (bands at 35 k-points) to 58 s (bands at 198 k-points) on 16 vCPUs (Intel Xeon), summing to 1.7 min.", "PBEsol+U DFPT Γ-point phonons, permittivity and Born charges with their ground state (18 atoms, 180 k-points, 540-point k-mesh for the density and further k-points of its own for the field's response, spin-polarised): 8.5 min on 32 vCPUs (Intel Xeon).", "Together these used 5.6 vCPU-hours."]}}